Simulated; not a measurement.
{"formula": "Ba3Te2Se", "space_group": "P-3m1", "property": "electronic permittivity and Born charges", "method": {"name": "HSE06 perturbation theory, with the ions held, on the structure from r²SCAN+rVV10", "program": "dft", "known_error": "In our tests of HSE06 on 19 crystals without moments, the electronic permittivity was typically 2% from the measured one, and at worst 35% too low."}, "notes": ["The indices and the reflectance, at normal incidence, hold well below the gap and above the vibrations, and the polarisability is by Clausius and Mossotti's relation. A single permittivity is a mean over directions, and the single index and the reflectance follow from the mean electronic permittivity. The principal indices are listed lowest first, and the birefringence is their spread.", "Tensors have x along a and y in the plane of a and b, and a Born tensor is that of the atom at its site's listed position, with a row for each direction of the field. An element's sites are numbered in the structure's order.", "The structure's stability wasn't tested in HSE06.", "The values leave out spin–orbit coupling.", "The remaining notes are on the crystal's structure and ground state.", "The gap in r²SCAN+rVV10 is typically 20 to 30% too narrow, by our tests.", "With spin–orbit coupling a gap in r²SCAN+rVV10 is usually too narrow, so it needn't be nearer the real one than the gap without."], "caution": "Some of these results are doubtful; see the notes after them.", "values": {"electronic_permittivity": 5.11, "refractive_index": 2.26, "principal_refractive_indices": [2.257, 2.262, 2.262], "birefringence": 0.004, "reflectance_below_the_gap": 0.149, "electronic_polarisability_Å3_per_formula_unit": 33.7, "electronic_permittivity_tensor": [[5.11, 0, 0], [0, 5.11, 0], [0, 0, 5.1]], "born_charges_e": [{"site": "Ba1", "mean": 2.48}, {"site": "Ba2", "mean": 2.56, "tensor": [[2.55, 0, 0], [0, 2.55, 0], [0, 0, 2.58]]}, {"site": "Te", "mean": -2.47, "tensor": [[-2.46, 0, 0], [0, -2.46, 0], [0, 0, -2.48]]}, {"site": "Se", "mean": -2.66, "tensor": [[-2.66, 0, 0], [0, -2.66, 0], [0, 0, -2.67]]}]}, "structure": {"cell": {"a": 4.859, "c": 11.935}, "sites": [["Ba", "1a", 0, 0, 0], ["Ba", "2d", "1/3", "2/3", 0.3464], ["Te", "2d", "1/3", "2/3", 0.8269], ["Se", "1b", 0, 0, 0.5]], "relaxed_in": "r²SCAN+rVV10", "starting_structure": "a calculated one from the Open Quantum Materials Database"}, "ground_state": {"method": "r²SCAN+rVV10", "program": "dft", "energy_above_hull_meV_per_atom": 11, "magnetic_order": "none"}, "notes_on_the_results": {"notes": ["Those differ slightly, which adds to the error of any difference between the runs, and can by itself fail a check.", "The field's k-mesh was a little too coarse. So HSE06's response is corrected by two thirds of the change that r²SCAN shows from that mesh to a converged one, since HSE06's electronic permittivity changed by about that share in our tests. Uncorrected, the mean electronic permittivity is 5.04."]}, "run_times": {"this_property": ["HSE06 single point (6 atoms, 36 k-points): 11 s on 16 vCPUs (AMD EPYC).", "HSE06 DFPT permittivity and Born charges with their ground state (6 atoms, 36 k-points): 5.2 min on 32 vCPUs (AMD EPYC).", "r²SCAN DFPT permittivity and Born charges with their ground state (6 atoms, 36 k-points): 56 s on 4 vCPUs (AMD EPYC).", "r²SCAN DFPT permittivity and Born charges with their ground state (6 atoms, 72 k-points, further k-points of its own for the field's response): 33 s on 4 vCPUs (AMD EPYC).", "Together these used 2.9 vCPU-hours."]}}